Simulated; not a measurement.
{"formula": "CdGaICl4", "space_group": "C2/m", "property": "Bader charges", "method": {"name": "r²SCAN+rVV10, with Bader's analysis of the density", "program": "our DFT code", "known_error": "In our tests on over 100 crystals, our DFT code's and VASP's mean charges of an element differed by 0.01 e in the median, and by about 0.3 e at most, in perchlorates, where our DFT code's match a calculation with all the electrons."}, "notes": ["A Bader charge is not an oxidation state: in a salt it's usually smaller, and in an alloy it also counts how the atoms share the space.", "Our own script averages the atoms' charges, and gives any maximum of the density on a bond between two like atoms of a non-metal or metalloid to those atoms.", "The values leave out spin–orbit coupling.", "The remaining notes are on the crystal's structure and ground state.", "The gap of a halide in r²SCAN+rVV10 is typically 25 to 35% too narrow, by our tests."], "caution": "The crystal's structure or ground state is in some doubt; see the notes after the results.", "values": {"mean_charges_e": {"Cd": 1.05, "Ga": 1.64, "I": -0.38, "Cl": -0.58}, "mean_basin_volumes_Å3": {"Cd": 19.4, "Ga": 10.8, "I": 44.3, "Cl": 31.4}}, "structure": {"cell": {"a": 19.326, "b": 6.995, "c": 6.128, "beta": 91.17}, "sites": [["Cd", "4i", 0.082, 0, 0.221], ["Ga", "4i", 0.3656, 0, 0.5998], ["I", "4i", 0.0635, 0, 0.7458], ["Cl", "4i", 0.3506, 0, 0.2544], ["Cl", "4i", 0.4667, 0, 0.7512], ["Cl", "8j", 0.1846, 0.2401, 0.2615]], "relaxed_in": "r²SCAN+rVV10", "starting_structure": "a calculated one from the Alexandria database"}, "ground_state": {"method": "r²SCAN+rVV10", "program": "our DFT code", "energy_above_hull_meV_per_atom": 64, "magnetic_order": "none"}, "notes_on_the_results": {"notes": ["The basins leave out 3% of the cell, where the density is under 0.001 electrons per bohr³.", "The remaining notes are on the crystal's structure and ground state.", "The crystal's relaxation moved far from the starting structure."]}, "run_times": {"this_property": ["Our DFT code, r²SCAN+rVV10 single point with Bader charges (14 atoms, 96 k-points): 23 s on 16 vCPUs (Intel Xeon)."]}}